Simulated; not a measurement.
{"formula": "ZrSnS2", "space_group": "R-3m", "property": "optical response and colour of a metal", "method": {"name": "r²SCAN", "program": "dft", "known_error": "In our tests on 21 metals, its reflectance near 633 nm missed the measured one by 4 percentage points in the median, but by 19 to 28 in copper, TiN and AuAl₂, and in an earlier test by 38 in VN."}, "notes": ["The spectrum is that of independent particles, without local fields or spin–orbit coupling. The free electrons' damping isn't calculated, but taken as 0.1 eV. The transitions between bands are smeared by 0.1 eV, and their lifetimes, which would smooth peaks and dips, are left out.", "The lowest plasmon is taken as the first energy at which ε₁ rises through zero with an ε₂ under 2, or under 5 if that zero is sharp. The strongest peak of energy loss can lie far higher. Over 8 eV ε₁ often grazes zero, so the plasmon can be many eV wide, and another zero could have counted. Its energy hasn't been tested against measurement."], "values": {"unscreened_plasma_energy_of_free_electrons_eV": 5.05, "least_unscreened_plasma_energy_over_polarisations_eV": 3.49, "polarisation_of_plasmon_and_onset": "across c", "lowest_plasmon_eV": 8.36, "interband_onset_eV": null, "reflectance_percent": {"450 nm": 43, "550 nm": 40, "633 nm": 48, "650 nm": 48}, "permittivity_at_633_nm": {"ε1": -1.8, "ε2": 6.6}, "dip_in_reflectance": {"wavelength_nm": 520, "reflectance_percent": 31}, "interband_ε2": {"0.5 eV": 15, "0.75 eV": 17, "1 eV": 15, "1.25 eV": 10, "1.5 eV": 11, "2 eV": 6.1, "3 eV": 6.4, "5 eV": 6.3}, "plasmonic_quality_−ε1/ε2_at_633_nm": 0.27, "colour_CIELAB": {"L*": 70, "a*": 12, "b*": 0, "C*": 12}, "sunlight_absorbed_by_an_opaque_piece_percent": 47, "daylight_through_a_10_nm_film_percent": 50, "width_of_hyperbolic_range_eV": 0.18, "absorption_of_a_small_sphere_in_water_um2_per_um3": {"400 to 700 nm": 26, "700 to 1350 nm": 8.6}, "mean_interband_ε2_from_800_to_2500_nm": 14}, "structure": {"cell": {"a": 3.565, "c": 26.252}, "sites": [["Zr", "3a", 0, 0, 0], ["Sn", "3b", 0, 0, 0.5], ["S", "6c", 0, 0, 0.3919]], "relaxed_in": "r²SCAN", "starting_structure": "a calculated one from the Alexandria database"}, "ground_state": {"method": "r²SCAN", "program": "dft", "energy_above_hull_meV_per_atom": 114, "magnetic_order": "none"}, "notes_on_the_results": {"notes": ["A reflectance is a flat surface's at normal incidence, and the colour is that of its mirror reflection in daylight. They and ε are means over polarisations. The film is free-standing, and the sunlight is AM1.5G. The sphere is far smaller than the wavelength, and a value for a range is a mean over photon energy. The dip is the lowest clear local minimum from 390 to 750 nm, and its place is only rough.", "The crystal is so anisotropic that the film is calculated from the whole tensor of ε, and not from its mean. The film's value is the daylight that passes through flat grains which are much wider than the wavelength, averaged over all their orientations, for unpolarised light that falls face on. A single crystal 10 nm thick would pass 46 to 55%, depending on its orientation. A film whose grains are far smaller than its thickness would pass 51%, by Bruggeman's effective medium. We haven't tested either model of the grains against a measured film, and grains of a size between them can give a value outside both.", "The free electrons' plasma energy is 5.05 eV (5.7 across c and 3.5 along c). The plasmon is given for light polarised across c, where the crystal conducts best. That polarisation's ε₁ first rises through zero at 2.36 eV, but with an ε₂ of 5.2 that is too damped to count as a plasmon. The lowest zero that is sharp, or has little loss, is the plasmon at 8.36 eV.", "Up to 8 eV, the mean ε₂ of the transitions between bands has local peaks of 19 at 0.8 eV, 9.0 at 2.6 eV and 9.5 at 5.4 eV. For light polarised across c, the ε₂ of the transitions between bands is already over 1 at 0.3 eV, the lowest energy that is looked at, so no onset is given. A clear window, in which it stays under 1 just above the plasmon, is looked for only where the plasmon lies under 5 eV.", "At 633 nm, by axis, ε is −6.1 + 8.1i across c and 6.9 + 3.7i along c. Depending on the polarisation, it reflects 59% across c and 24% along c, a contrast of 36 points by the unrounded values.", "Between 0.5 and 5 eV, a small sphere of it in water absorbs with its most prominent peak at 3.60 eV, where its cross-section for each volume is 48 μm² per μm³ and ε is −0.70 + 4.0i for the polarisation that absorbs most. The sphere's plasmon needs ε₁ near −3.5 and a small ε₂.", "From 1.61 eV to 1.79 eV the crystal is hyperbolic: ε₁ is negative for one polarisation and positive for another, and in both larger in size than ε₂. The loss matters least at 1.68 eV, where ε is −11 + 9.8i across c and 4.8 + 4.0i along c. Its lower end is set by the positive ε₁, and just beyond it ε is 4.1 + 4.1i along c. Its upper end is set by the negative ε₁, and just beyond it ε is −8.0 + 8.1i across c."]}, "run_times": {"this_property": ["r²SCAN single point with independent-particle optics (4 atoms, 722 k-points, 361-point k-mesh for the optics, 53 bands, k·p interpolation between the k-points): 21 s on 4 vCPUs (AMD EPYC)."]}}